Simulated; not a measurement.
{"formula": "KAgCO3", "space_group": "Pcca", "property": "relaxed structure and formation energy", "method": {"name": "r²SCAN", "program": "dft", "known_error": "On oxides and halides in our tests, it missed measured formation enthalpies by 0.07 eV per atom and volumes by 1% on average. Its competing phases and elements may have used one too. Put on one zero, their energies agreed within 0.13 meV per atom in nine of ten, but about one magnetic run in fifty ended in another state."}, "notes": ["A learned potential took the relaxation's first steps, and DFT finished it. No distortion of lower symmetry was looked for, except any that an order of spins or orbitals brings, so the crystal may be unstable against one.", "The hull is built from a list of measured and predicted phases of these elements, in the same method. Most of those were relaxed by a learned potential and then loosely by DFT, which in a few left the potential's cell as it was.", "In our tests the cohesive energies of 22 transition metals missed by 0.4 eV per atom on average, and a compound carries its elements' errors in proportion.", "A label such as O1 counts that element's sites, in the structure's order.", "The formation energy is relative to bcc K, fcc Ag, graphite and O₂ molecules.", "r²SCAN puts Cu's and Ag's filled d levels too high, so such a compound's gap is typically 0.8 to 1.5 eV too narrow, and can close."], "structure": {"cell": {"a": 5.687, "b": 10.29, "c": 5.882}, "sites": [["K", "4c", 0, 0.3615, 0.25], ["Ag", "4d", 0.25, 0, 0.1351], ["C", "4c", 0, 0.7453, 0.25], ["O", "4c", 0, 0.6216, 0.25], ["O", "8f", 0.1429, 0.1944, 0.6149]], "relaxed_in": "r²SCAN", "before_relaxation": {"source": "a calculated one from the Materials Cloud three-dimensional crystals database, as copied in the data set Massive Atomic Diversity", "space_group": "Pcca", "cell": {"a": 5.606, "b": 10.275, "c": 5.838}, "sites": [["K", "4c", 0, 0.3625, 0.25], ["Ag", "4d", 0.25, 0, 0.1343], ["C", "4c", 0, 0.7461, 0.25], ["O", "4c", 0, 0.6214, 0.25], ["O", "8f", 0.1494, 0.194, 0.6164]]}}, "values": {"formation_energy_eV_per_atom": -1.424, "energy_above_hull_meV_per_atom": 0, "cohesive_energy_eV_per_atom": 4.73, "band_gap_eV": 2.67, "gap_is_direct": false, "least_direct_gap_eV": 2.76, "density_g_per_cm3": 3.99, "volume_Å3_per_atom": 14.34, "magnetic_order": "none", "dimensions_of_bonding": 3, "is_polar": false, "nearest_neighbours_Å": {"C–O": 1.27, "Ag–O": 2.09, "K–O": 2.68}, "neighbours": {"K": "9 O at 2.68 to 2.95 Å", "Ag": "2 O at 2.09 Å (173° apart) and 4 Ag (2 at 2.94 and 2 at 3.15 Å)", "C": "3 O (1 at 1.27 and 2 at 1.30 Å)", "O1": "1 C at 1.27 Å and 5 K (1 at 2.68, 2 at 2.85 and 2 at 2.95 Å)", "O2": "1 C at 1.30 Å, 1 Ag at 2.09 Å (C–O–Ag 127°) and 2 K at 2.78 and 2.87 Å"}, "shortest_distances_of_other_pairs_Å": {"K–C": 3.05}, "lowest_mixture_of_other_formulas": [{"formula": "Ag2CO3", "space_group": "P2_1/m", "share_of_atoms": 0.5, "formation_energy_eV_per_atom": -0.85, "structure_is_from": "the Materials Project"}, {"formula": "K2CO3", "space_group": "P2_1/c", "share_of_atoms": 0.5, "formation_energy_eV_per_atom": -1.914, "structure_is_from": "the Materials Project"}], "energy_above_that_mixture_meV_per_atom": -42}, "measured": ["Measured on KAgCO3 (phase not stated): density 3.769 g/cm³.", "Measured on KAgCO3 (Ibca): volume 14.58 Å³/atom (293 K, diffraction)."], "notes_on_the_results": {"notes": ["Another structure of this formula, a measured one (COD 8101390) in space group Ibca, is level with the crystal, and has nearly the same volume.", "No moments survive from a start with parallel spins.", "The band gap is indirect, from a point near k = (0.03, 0.5, 0.1) to Γ. The least direct gap lies at Γ. Here k is in the reciprocal axes of the conventional cell."]}, "run_times": {"relaxation_and_ground_state": ["The learned potential PET-MAD, first guess at the structure, which DFT may not use (24 atoms): 15 s on 4 vCPUs (AMD EPYC).", "r²SCAN single point (24 atoms, 36 k-points, spin-polarised): 27 s on 4 vCPUs (AMD EPYC).", "r²SCAN single point (24 atoms, 120 k-points): 9 s on 16 vCPUs (AMD EPYC).", "r²SCAN relaxation (24 atoms, 36 k-points, 5 steps): 11 s on 16 vCPUs (AMD EPYC).", "r²SCAN single point with band energies (24 atoms, 36 k-points, bands at 67 k-points): 12 s on 16 vCPUs (AMD EPYC).", "r²SCAN single point with band energies (24 atoms, 36 k-points, bands at 14 k-points): 17 s on 4 vCPUs (AMD EPYC).", "Together these used 12 vCPU-minutes."]}}